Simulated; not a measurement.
{"material": "amorphous Si₆₁Al₂₇B₁₂ oxynitride with 14% N", "nominal_atomic_percent": {"Al": 10.05, "B": 4.47, "N": 8.79, "O": 53.99, "Si": 22.7}, "how_its_cells_were_made": "The learned potential PET-MAD-S 1.6 cooled 6 melts of about 100 atoms (starting temperature 4300 to 4500 K) at 120 K/ps, with its pressure corrected to DFT's, to 45% of their starting temperature, and then to 300 K in a few ps. VASP, in r²SCAN+rVV10 without spin, then relaxed each glass's atoms and volume at 0 K. Springs kept the hot anions from pairing. So fast a quench leaves more disorder than a real glass has, and the composition may really crystallise or unmix.", "cell": "Number 3 of 6. One cell's values scatter about the glass's.", "atoms_in_the_cell": {"Al": 10, "B": 5, "N": 9, "O": 55, "Si": 23}, "structure": {"method": "A learned potential's quench, last relaxed in r²SCAN+rVV10 by our DFT code.", "cubic_cell_side_angstrom": 10.968, "positions_angstrom": {"Al": [[0.73, 6.8, 0.38], [2.59, 1.8, 1.41], [7.35, 5.19, 6.1], [3.95, 10.6, 2.28], [7.9, 5.51, 0.17], [3.51, 10.44, 10.62], [9.99, 8.76, 4.18], [6.14, 6.39, 1.97], [9.95, 7.12, 9.26], [7.64, 10.39, 6.04]], "B": [[3.89, 6.59, 0.98], [1.72, 9.12, 1.81], [9.19, 6.05, 4.17], [3.93, 10.27, 5.42], [1.41, 0.15, 3.32]], "N": [[5.94, 1.17, 8.31], [6.92, 7.02, 6.35], [8.86, 4.9, 4.97], [4.92, 9.69, 9.67], [6.91, 9.59, 7.53], [7.59, 0.19, 9.81], [0.42, 5.03, 0.95], [10.54, 3.66, 7.79], [8.93, 7.39, 4.62]], "O": [[6.37, 5.12, 0.77], [4.33, 10.85, 6.56], [8.17, 9.51, 0.63], [9.65, 8.84, 2.5], [7.81, 7.04, 1.18], [1.97, 10.65, 9.86], [0.17, 1.61, 9.3], [4.59, 10.59, 4.19], [6.02, 4.41, 5.38], [9.48, 2.1, 5.15], [6.17, 7.37, 8.96], [8.68, 7.91, 8.46], [2.65, 6.03, 0.59], [2.94, 9.52, 1.26], [7.67, 2.91, 9.99], [3.49, 7.39, 8.91], [5.47, 9.63, 2.19], [8.75, 1.72, 7.93], [9.67, 5.89, 2.84], [0.83, 7.15, 9.56], [4.56, 2.41, 6.21], [0.56, 0.69, 4.24], [6.89, 0.58, 3.19], [2.62, 6.82, 5.16], [9.35, 10.39, 5.25], [6.48, 6.9, 3.6], [0.53, 8.52, 4.93], [1.8, 5.34, 3.15], [10.28, 6.01, 7.65], [8.82, 4.07, 1.01], [2.59, 0.78, 2.96], [1.88, 5.46, 7.93], [1.09, 1.3, 0.74], [2.78, 3.48, 1.52], [1.17, 7.98, 1.52], [10.33, 10.51, 10.58], [0.02, 0.97, 6.8], [1.61, 8.04, 7.24], [4.66, 7.39, 0.17], [10.3, 3.41, 3.08], [7.82, 4.5, 7.63], [7.76, 3.02, 3.49], [4.38, 6.29, 2.17], [5.14, 2.61, 3.63], [0.95, 4.83, 5.6], [9.05, 5.49, 9.71], [6.71, 0.85, 5.77], [6.95, 9.3, 4.63], [1.11, 9.93, 2.77], [3.42, 4.27, 4.85], [6.57, 2.4, 1.37], [9.99, 7.53, 0.1], [3.95, 0.78, 0.83], [2.92, 9.4, 5.31], [8.9, 1.33, 0.82]], "Si": [[4.81, 3.48, 5.01], [2.03, 7.02, 8.41], [6.1, 10.2, 3.53], [5.41, 1.15, 6.7], [1.89, 8.19, 5.64], [8.77, 10.86, 10.96], [6.27, 10.47, 8.89], [10.37, 1.96, 7.94], [0.55, 4.93, 7.16], [4.83, 7.97, 9.63], [7.47, 1.65, 8.95], [8.96, 8.23, 1.21], [6.54, 2.16, 2.97], [10.35, 0.77, 5.32], [7.28, 7.57, 4.79], [10.15, 4.59, 1.98], [7.96, 2.64, 0.61], [2.24, 5.32, 4.68], [1.99, 4.85, 1.61], [0.68, 0.51, 10.37], [9.26, 4.75, 8.22], [7.21, 7.92, 7.78], [9.13, 3.39, 4.24]]}}, "density": {"method": "The volume that VASP's r²SCAN+rVV10 gave after the learned potential's quench.", "known_error": "It was 4% from the measured density (root mean square) in 45 oxide glasses and dense films.", "g_per_cm3": 2.49}, "thermal_conductivity": {"method": "Calculated by the harmonic theory of Allen and Feldman, in r²SCAN+rVV10 without spin, by our plane-wave PAW DFT code. That relaxed the cell's atoms again at its volume, to 0.003 eV/Å, and found its force constants by perturbation theory, at 500 eV and Γ. They were interpolated to 4×4×4 wavevectors, with the long-ranged forces of the Born charges. A mode's diffusivity sums its couplings to the others by the heat flux, and we gave that sum's delta function a Gaussian's standard deviation of 1.6 meV, which is four spacings of the lower half of the modes. The modes have Bose–Einstein statistics, and the structure is frozen at every temperature. Anharmonicity, the long free paths of sound waves, any electrons' heat and a film's interfaces are left out.", "known_error": "It usually reads low, and it failed its check on films. For about 55 bulk oxide glasses at room temperature, it gave a median 0.8 of the measured value, and 0.65 to 1.1 for eight in ten. About a quarter of those were measured as diffusivities, which we multiplied by our own heat capacities. For 19 oxide and nitride films the median was 0.8 too, but that range was 0.5 to 1.6, and it predicted the changes between one laboratory's films no better than assuming none. In–Zn and In–Ga–Zn oxides read 0.45 to 0.75, and no oxide of Hf or Zr could be checked. Other temperatures are nearly unchecked, and the cold values can be much lower still, as Si₃N₄'s was at 100 K.", "at_300_k_w_per_m_k": 0.946, "along_x_y_and_z_at_300_k_w_per_m_k": [0.946, 0.903, 0.99], "by_temperature_w_per_m_k": {"100 K": 0.424, "150 K": 0.619, "200 K": 0.762, "250 K": 0.867, "300 K": 0.946, "400 K": 1.05, "500 K": 1.12, "600 K": 1.16}}, "dielectric_response": {"method": "Perturbation theory in r²SCAN+rVV10 by our DFT code, on a shifted 2×2×2 mesh, with the ions' part from the harmonic modes at Γ. One soft mode can dominate that part in a cell.", "known_error": "These weren't themselves checked against measurements. In 356 oxide cells both constants were a median 2% above those of a method in VASP, whose static constant erred by about 25% against measured oxides. That one was 1.6 to 1.8 times too high for five of nine films with much La or Zr, and only 0.4 to 0.6 of the four highest measured constants, those of Nb₂O₅, SrTa₂O₆, LaLuO₃ and a bismuth borate.", "electronic_dielectric_constant": 2.51, "static_dielectric_constant": 5.11, "mean_born_charges_e": {"Al": 2.72, "B": 2.2, "N": -2.01, "O": -1.7, "Si": 3.2}}, "run_times": ["r²SCAN+rVV10 relaxation, perturbation theory with a field and Allen–Feldman sums in our DFT code (102 atoms): 374 s on 16 vCPUs (AMD EPYC)."]}